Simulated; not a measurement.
{"formula": "ZnIn2SeS3", "space_group": "P1", "property": "Seebeck coefficient against doping and temperature", "of": {"carriers": "electrons"}, "method": {"name": "Boltzmann equation at a constant relaxation time, on HSE06's bands with spin–orbit coupling, as our own script fitted them to its levels and r²SCAN's", "program": "The DFT code and BoltzTraP2 26.3.1", "known_error": "In our only tests with gaps over 1 eV in r²SCAN, on three oxides and TiCoSb, whose gaps reach 2.2 eV, it fell short of all 14 measured coefficients, typically by a third."}, "notes": ["BoltzTraP2 interpolated the bands from 570 k-points that symmetry leaves distinct, and misses further points near the edges by about 1 meV.", "Each mass is that of one parabolic band with as many electrons and the same conductivity or Seebeck coefficient.", "The values without an axis are for grains of all orientations side by side. In so low a symmetry the axes are the conductivity's principal ones, which are found anew at each doping and temperature.", "While one sign of carrier conducts, the coefficient depends on how the relaxation time changes with energy, and not on its length. The second set of values has scattering in proportion to the density of states, which in doped crystals missed measurements by more, nearly always falling short, and sometimes had the wrong sign.", "The highest power factor is sought among the dopings of 10¹⁷ to 10²¹ per cm³ that give the coefficient the carriers' own sign, and leave the Fermi level within 0.5 eV of the gap.", "Doping only moves the Fermi level in the static crystal's bands, which is crude at 10²¹ per cm³. Phonon drag and polarons are left out, and whether the crystal can be so doped or so heated isn't calculated.", "The remaining notes are on the crystal's structure and ground state.", "The gap in r²SCAN+rVV10 is typically 20 to 30% too narrow, by our tests."], "caution": "Some of these results are doubtful; see the notes after them.", "values": {"net_doping_per_cm3": [1e+18, 1e+19, 1e+20, 1e+21], "seebeck_coefficient_microvolt_per_K": {"300 K": [-292, -120, -32, null], "600 K": [-383, -195, -64, null], "900 K": [-439, -247, -93, null]}, "seebeck_coefficient_with_scattering_by_density_of_states_microvolt_per_K": {"300 K": [-242, -82, -12, null], "600 K": [-329, -145, -26, null], "900 K": [-380, -190, -43, null]}, "seebeck_coefficient_by_axis_microvolt_per_K": {"best conducting": {"300 K": [-292, -120, -32, null], "600 K": [-383, -195, -64, null], "900 K": [-439, -247, -94, null]}, "second": {"300 K": [-293, -120, -32, null], "600 K": [-383, -196, -64, null], "900 K": [-439, -247, -93, null]}, "third": {"300 K": [-292, -120, -32, null], "600 K": [-383, -195, -63, null], "900 K": [-438, -246, -92, null]}}, "conductivity_over_relaxation_time_1e18_per_ohm_m_s": {"300 K": [0.13, 1.3, 9.9, null], "600 K": [0.12, 1.2, 9.7, null], "900 K": [0.11, 1.1, 9.3, null]}, "conductivity_over_relaxation_time_by_axis_1e18_per_ohm_m_s": {"best conducting": {"300 K": [0.14, 1.4, 11, null], "600 K": [0.13, 1.3, 11, null], "900 K": [0.12, 1.2, 10, null]}, "second": {"300 K": [0.13, 1.3, 10, null], "600 K": [0.12, 1.2, 9.8, null], "900 K": [0.12, 1.1, 9.4, null]}, "third": {"300 K": [0.12, 1.1, 8.8, null], "600 K": [0.11, 1.1, 8.6, null], "900 K": [0.1, 1.0, 8.3, null]}}, "fermi_level_above_the_conduction_band_bottom_eV": {"300 K": [-0.02, 0.07, 0.32, null], "600 K": [-0.1, 0.04, 0.31, null], "900 K": [-0.2, -0.01, 0.3, null]}, "conductivity_mass_in_electron_masses": {"300 K": [0.22, 0.22, 0.28, null], "600 K": [0.23, 0.24, 0.29, null], "900 K": [0.25, 0.25, 0.3, null]}, "seebeck_mass_in_electron_masses": {"300 K": [0.21, 0.21, 0.23, null], "600 K": [0.21, 0.21, 0.23, null], "900 K": [0.22, 0.22, 0.24, null]}, "highest_power_factor_over_relaxation_time_1e10_W_per_m_K2_s": {"300 K": 1.8, "600 K": 4.9, "900 K": 8.8}, "doping_at_that_power_factor_per_cm3": {"300 K": 8e+18, "600 K": 2e+19, "900 K": 4e+19}, "seebeck_coefficient_at_that_power_factor_microvolt_per_K": {"300 K": -134, "600 K": -136, "900 K": -140}, "gap_of_these_bands_eV": 2.34}, "structure": {"cell": {"a": 5.517, "b": 5.527, "c": 6.79, "alpha": 113.39, "beta": 113.33, "gamma": 90.5}, "sites": [["Zn", "1a", 0, 0, 0], ["In", "1a", 0.5049, 0.492, 0.9967], ["In", "1a", 0.7464, 0.2371, 0.4915], ["Se", "1a", 0.1351, 0.6498, 0.7246], ["S", "1a", 0.3532, 0.3751, 0.2514], ["S", "1a", 0.6205, 0.0905, 0.744], ["S", "1a", 0.9047, 0.8644, 0.2512]], "relaxed_in": "r²SCAN+rVV10", "starting_structure": "a calculated one from the Open Quantum Materials Database"}, "ground_state": {"method": "r²SCAN+rVV10", "program": "dft", "energy_above_hull_meV_per_atom": 25, "magnetic_order": "none"}, "notes_on_the_results": {"notes": ["The bands are r²SCAN's, corrected by a fit to HSE06's own levels at 57 k-points. Near the edges the fit misses a point that is left out of it by about 2 meV, on average.", "The bands have a gap of 2.34 eV, against a gap of 1.83 eV in r²SCAN with spin–orbit coupling.", "Within 0.3 eV of their bottom, the conduction bands have minima at Γ (one valley).", "A null Seebeck coefficient at one doping is where the Fermi level would lie over 0.5 eV beyond the gap, which wasn't calculated."]}, "run_times": {"this_property": ["r²SCAN single point (7 atoms, 4×4×4 k-mesh): 14 s on 4 vCPUs (AMD EPYC).", "r²SCAN single point (7 atoms, 294 k-points): 11 s on 16 vCPUs (AMD EPYC).", "r²SCAN single point with band energies (7 atoms, 4×4×4 k-mesh, bands at 202 k-points): 12 s on 16 vCPUs (AMD EPYC).", "r²SCAN single point with band energies (7 atoms, 4×4×4 k-mesh, bands at 7 k-points): 14 s on 4 vCPUs (AMD EPYC).", "r²SCAN+SOC single point with band energies, 5 runs (7 atoms, 4×4×4 k-mesh): from 11 s (bands at 19 k-points) to 35 s (bands at 148 k-points) on 16 vCPUs (AMD EPYC), summing to 2.2 min.", "Gaussian-process model of a hybrid's correction to the bands, 3 runs: 3 s each on 4 vCPUs (AMD EPYC), summing to 9 s.", "HSE06+SOC single point with band energies, 2 runs (7 atoms, 36 k-points, light settings): 93 s (bands at 17 k-points) and 1.8 min (bands at 21 k-points) on 16 vCPUs (AMD EPYC).", "BoltzTraP2, band interpolation and Boltzmann transport (7 atoms, 10 bands, 570 irreducible k-points): 14 s on 4 vCPUs (AMD EPYC).", "BoltzTraP2, band interpolation and search for valleys (7 atoms, 10 bands, 570 irreducible k-points): 10 s on 4 vCPUs (AMD EPYC).", "Together these used 98 vCPU-minutes."]}}